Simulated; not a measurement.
{"formula": "Au6GaSi", "space_group": "P-1", "property": "plasma frequency and Fermi velocity", "method": {"name": "r²SCAN", "program": "The DFT code and BoltzTraP2 26.3.1", "known_error": "In our tests on 28 metals, its plasma frequencies missed the measured ones by 13% in the median and were mostly too high, most of all in the magnets Fe and FeSn, at 1.7 and 2.6 times the measured."}, "notes": ["BoltzTraP2 interpolated the bands from 5502 irreducible k-points. The sums over the Fermi surface are at 300 K, without spin–orbit coupling. The plasma frequency is Drude's, unscreened. All electrons are taken to have one mean free path λ, which isn't calculated. Correlations that make electrons heavier are left out."], "structure": {"cell": {"a": 5.382, "b": 5.732, "c": 5.868, "alpha": 60.86, "beta": 71.24, "gamma": 70.47}, "sites": [["Au", "2i", 0.0091, 0.7437, 0.5001], ["Au", "2i", 0.2622, 0.5312, 0.9408], ["Au", "2i", 0.4899, 0.0161, 0.7424], ["Ga", "1a", 0, 0, 0], ["Si", "1h", 0.5, 0.5, 0.5]], "relaxed_in": "r²SCAN", "starting_structure": "a calculated one from the Alexandria database"}, "values": {"plasma_frequency_eV": 5.99, "rms_fermi_velocity_1e5_m_per_s": 8.85, "resistivity_times_mean_free_path_1e-16_ohm_m2": 12.8, "lowest_plasma_frequency_eV": 5.63, "highest_plasma_frequency_eV": 6.51, "resistivity_times_mean_free_path_along_best_axis_1e-16_ohm_m2": 10.9, "resistivity_times_mean_free_path_along_worst_axis_1e-16_ohm_m2": 14.5}, "ground_state": {"method": "r²SCAN", "program": "dft", "energy_above_hull_meV_per_atom": 102, "magnetic_order": "none"}, "notes_on_the_results": {"notes": ["The plasma frequency is 6.51 eV at 6° from [10−1], 5.80 at 12° from [1−11] and 5.63 at 11° from [110], with a root mean square of 5.99. On their own k-mesh, these sums have 0.32 states per eV and atom at the Fermi level.", "The resistivity times λ is 10.9 × 10⁻¹⁶ Ω m² at 7° from [10−1], 13.7 at 8° from [1−11] and 14.5 at 13° from b, with a harmonic mean of 12.8."]}, "run_times": {"this_property": ["r²SCAN single point with band energies, 12 runs (8 atoms, 336 k-points): from 9 s (bands at 253 k-points) to 48 s (bands at 1,100 k-points) on 16 vCPUs, summing to 5.4 min.", "BoltzTraP2, band interpolation and Boltzmann transport, 3 runs (8 atoms, 4 bands): from 9 s (253 irreducible k-points) to 23 s (2,020 irreducible k-points) on 4 vCPUs (AMD EPYC), summing to 41 s.", "BoltzTraP2, band interpolation and Boltzmann transport (8 atoms, 4 bands, 5,502 irreducible k-points): 62 s on 32 vCPUs (AMD EPYC).", "Together these used 2.0 vCPU-hours."]}}